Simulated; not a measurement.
{"series": "F atoms in place of O in amorphous In–Ga oxide (In:Ga = 1:5)", "what_changes": "the site, named by the metals about the O that was taken out", "about": "These values are gathered from the members' own records, and the series may have further members that aren't given here. A pair of members is compared in the methods that have both. The methods disagree on it if two put it in opposite orders, each by more than any stated margin, and it's otherwise too close to tell if one is within that margin. Signs are counted likewise. A percentage is null where the mean size is within the margin. Agreement between methods doesn't show that they're right.", "quantities": [{"quantity": "the level (+1/−1) from the conduction edge, in eV", "methods_and_checks": ["Plane-wave PAW DFT in our DFT code, in periodic amorphous cells of about 72 metal atoms that a learned potential quenched and r²SCAN relaxed. r²SCAN found the structures, and the hybrids are single points there. DD-PBE0 has 1/ε∞ of exact exchange, and HISS is a double range-separated hybrid. Each site is an O that was chosen at random, apart from its cell's others. \"HSE06, relaxed\" is no single point, but has each structure converged again in HSE06. At each charge DFT relaxed starting structures about the site. Where a first round of those gave a form of the wanted sort, with an even number of electrons, a learned potential proposed more. The lowest form of that sort was taken, which needn't be the lowest in the cell. Where hops were searched, it then settled, step by step, into any lower minimum that it reaches with its charge kept, either over less than 0.2 eV or, if that minimum is no hop away, by a way no higher than its lowest hop. The film wasn't annealed about it. At +1 it's the ion F⁻ at the chosen O's site, or within 2.5 Å of it. At −1, r²SCAN searched for a form that traps two further electrons on metals, of which one lies within 4.2 Å of that site or of the ion. Where there is none, or the level (+1/−1) lies over the conduction edge, it's a shallow donor as far as this search shows, and any such trap is at most metastable. Its starts had the ion at or beside its site, so that form and level are for an ion that has had no time to diffuse away. Parting into a neutral vacancy and a distant ion is often lower, and is estimated apart, where both were calculated. That adds the vacancy's formation energy to that of the added ion that is its cell's lowest in r²SCAN, with no interaction or barrier. Charge 0 wasn't searched, since all three traps of one electron that we tested gave it to the band in a larger cell. A formation energy has the Fermi level at the same method's conduction edge, counts F from ½F₂ and O from ½O₂ at rest, and has Kumagai and Oba's correction for a charge's images. A level (q/q′) is the Fermi level at which those charges' lowest forms tie. Unless they say otherwise, levels are counted from the same method's conduction edge in the perfect cell, with its atoms at rest, so a positive one is in the band. The valence edge is that cell's highest filled level, and a level under it means that the holes would rather be in the band. Two charges' forms may lie at different places, and what is calculated from both then includes the energy of that move. A site that has no such form, as one that traps nothing, has no value. At 30 sites of ten such defects in three compositions, r²SCAN's search was repeated with up to twice the starts and other random shakes. Of their 55 forms, 51 kept their energy within 0.05 eV. The other four differed by 0.3 to 0.5 eV (20 to 35% of r²SCAN's mean gap), two each way, so a search can miss a lower form. The two that fell were among the five traps beside F or Cl, so the level (+1/−1) may well be too high, there by 0.15 eV. In cells four times as large, relaxed again in r²SCAN at the lower cutoff and with no new search, 55 formation energies moved by 0.13 eV, and 39 levels by 0.12 (root mean squares; both about 9% of that gap). Those of charged added O, of two holes and of two trapped electrons moved by up to 0.5. At the same structures, 16 r²SCAN levels differed in VASP by 0.04 eV, and 47 formation energies by 0.08 (root mean squares; 3 and 6% of that gap). From each method's conduction edge, 27 two-electron levels of added O, and of N, F or Cl in an O's place, lay on average 0.60 eV higher in r²SCAN than in the RPA with G₀W₀'s edge, and 0.42 higher in HSE06 (20 and 14% of G₀W₀'s gap). DD-PBE0's and HISS's differed from the RPA's by 2 and 4% of it (root mean squares). No energy or level of this defect in an amorphous film was compared with a measurement, so those and their trends with composition are unchecked. In crystals, the enthalpies of making ZnF₂ and GaF₃ from their metals' oxides and F₂, with O₂ given off, were compared with measured ones, at 298 K and with r²SCAN's harmonic modes. HSE06's were 2.5% off (0.05 eV for each F; a root mean square), within our bar of 0.2 eV, r²SCAN's and DD-PBE0's 3%, and HISS's 6%. In crystalline In₂O₃ and ZnO, r²SCAN's search found no form that traps further electrons. That agrees with measured films of In₂O₃ and (Mg,Zn)O, in which F is a shallow donor, though most of their F gives no carrier. HSE06's gap of amorphous InGaZnO₄ is 21% under measured ones, and DD-PBE0's and HISS's are 8 to 9% over."], "members": [{"member": "cell 1, site 114 (Ga3)", "note": "A form of it settled lower while its hops were searched. One of its forms is shallow in r²SCAN.", "DD-PBE0": 0.41, "HSE06, relaxed": 0.7}, {"member": "cell 1, site 81 (InGa3)", "note": "One of its forms is shallow in r²SCAN.", "HSE06": 0.66, "DD-PBE0": 0.21, "HISS": 0.43, "HSE06, relaxed": 0.63}, {"member": "cell 2, site 125 (Ga3)", "r²SCAN": 0.3, "HSE06": 0.09, "DD-PBE0": -0.37, "HISS": -0.18, "HSE06, relaxed": 0.06}, {"member": "cell 2, site 98 (Ga3)", "note": "One of its forms is shallow in r²SCAN.", "HSE06": 0.75, "DD-PBE0": 0.24, "HISS": 0.34, "HSE06, relaxed": 0.73}, {"member": "cell 3, site 161 (Ga3)", "note": "Its charges' forms lie 2.2 Å apart.", "r²SCAN": 0.54, "HSE06": 0.36, "DD-PBE0": -0.1, "HISS": 0.12, "HSE06, relaxed": 0.32}, {"member": "cell 3, site 95 (Ga3)", "note": "A form of it settled lower while its hops were searched.", "r²SCAN": 0.74, "HSE06": 0.55, "DD-PBE0": 0.09, "HISS": 0.3, "HSE06, relaxed": 0.52}, {"member": "cell 4, site 140 (Ga4)", "note": "A form of it settled lower while its hops were searched. One of its forms is shallow in r²SCAN.", "HSE06": 0.87, "DD-PBE0": 0.46, "HISS": 0.76, "HSE06, relaxed": 0.82}, {"member": "cell 4, site 73 (Ga3)", "note": "Its charges' forms lie 3.4 Å apart. A form of it settled lower while its hops were searched.", "r²SCAN": 0.53, "HSE06": 0.37, "DD-PBE0": -0.07, "HISS": 0.18, "HSE06, relaxed": 0.33}, {"member": "cell 5, site 119 (InGa2)", "note": "Its charges' forms lie 2.4 Å apart.", "r²SCAN": 0.52, "HSE06": 0.28, "DD-PBE0": -0.2, "HISS": -0.08, "HSE06, relaxed": 0.21}, {"member": "cell 5, site 147 (Ga3)", "r²SCAN": 0.25, "HSE06": 0.01, "DD-PBE0": -0.48, "HISS": -0.36, "HSE06, relaxed": -0.03}, {"member": "cell 6, site 101 (InGa2)", "r²SCAN": 0.57, "HSE06": 0.36, "DD-PBE0": -0.1, "HISS": 0.1, "HSE06, relaxed": 0.34}, {"member": "cell 6, site 141 (InGa2)", "note": "A form of it settled lower while its hops were searched. One of its forms is shallow in r²SCAN.", "HSE06": 0.58, "DD-PBE0": 0.1, "HISS": 0.28, "HSE06, relaxed": 0.54}, {"member": "cell 7, site 85 (InGa2)", "r²SCAN": 0.09, "HSE06": -0.14, "DD-PBE0": -0.61, "HISS": -0.46, "HSE06, relaxed": -0.16}, {"member": "cell 7, site 94 (Ga3)", "note": "One of its forms is shallow in r²SCAN.", "HSE06": 0.6, "DD-PBE0": 0.19, "HISS": 0.49, "HSE06, relaxed": 0.57}, {"member": "cell 8, site 93 (InGa2)", "r²SCAN": 0.66, "HSE06": 0.42, "DD-PBE0": -0.06, "HISS": 0.09, "HSE06, relaxed": 0.39}, {"member": "cell 8, site 99 (InGa2)", "r²SCAN": 0.69, "HSE06": 0.47, "DD-PBE0": -0.02, "HISS": 0.15, "HSE06, relaxed": 0.44}]}, {"quantity": "the formation energy at charge +1, in eV", "methods_and_checks": ["Plane-wave PAW DFT in our DFT code, in periodic amorphous cells of about 72 metal atoms that a learned potential quenched and r²SCAN relaxed. r²SCAN found the structures, and the hybrids are single points there. DD-PBE0 has 1/ε∞ of exact exchange, and HISS is a double range-separated hybrid. Each site is an O that was chosen at random, apart from its cell's others. \"HSE06, relaxed\" is no single point, but has each structure converged again in HSE06. At each charge DFT relaxed starting structures about the site. Where a first round of those gave a form of the wanted sort, with an even number of electrons, a learned potential proposed more. The lowest form of that sort was taken, which needn't be the lowest in the cell. Where hops were searched, it then settled, step by step, into any lower minimum that it reaches with its charge kept, either over less than 0.2 eV or, if that minimum is no hop away, by a way no higher than its lowest hop. The film wasn't annealed about it. At +1 it's the ion F⁻ at the chosen O's site, or within 2.5 Å of it. At −1, r²SCAN searched for a form that traps two further electrons on metals, of which one lies within 4.2 Å of that site or of the ion. Where there is none, or the level (+1/−1) lies over the conduction edge, it's a shallow donor as far as this search shows, and any such trap is at most metastable. Its starts had the ion at or beside its site, so that form and level are for an ion that has had no time to diffuse away. Parting into a neutral vacancy and a distant ion is often lower, and is estimated apart, where both were calculated. That adds the vacancy's formation energy to that of the added ion that is its cell's lowest in r²SCAN, with no interaction or barrier. Charge 0 wasn't searched, since all three traps of one electron that we tested gave it to the band in a larger cell. A formation energy has the Fermi level at the same method's conduction edge, counts F from ½F₂ and O from ½O₂ at rest, and has Kumagai and Oba's correction for a charge's images. A level (q/q′) is the Fermi level at which those charges' lowest forms tie. Unless they say otherwise, levels are counted from the same method's conduction edge in the perfect cell, with its atoms at rest, so a positive one is in the band. The valence edge is that cell's highest filled level, and a level under it means that the holes would rather be in the band. Two charges' forms may lie at different places, and what is calculated from both then includes the energy of that move. A site that has no such form, as one that traps nothing, has no value. At 30 sites of ten such defects in three compositions, r²SCAN's search was repeated with up to twice the starts and other random shakes. Of their 55 forms, 51 kept their energy within 0.05 eV. The other four differed by 0.3 to 0.5 eV (20 to 35% of r²SCAN's mean gap), two each way, so a search can miss a lower form. The two that fell were among the five traps beside F or Cl, so the level (+1/−1) may well be too high, there by 0.15 eV. In cells four times as large, relaxed again in r²SCAN at the lower cutoff and with no new search, 55 formation energies moved by 0.13 eV, and 39 levels by 0.12 (root mean squares; both about 9% of that gap). Those of charged added O, of two holes and of two trapped electrons moved by up to 0.5. At the same structures, 16 r²SCAN levels differed in VASP by 0.04 eV, and 47 formation energies by 0.08 (root mean squares; 3 and 6% of that gap). From each method's conduction edge, 27 two-electron levels of added O, and of N, F or Cl in an O's place, lay on average 0.60 eV higher in r²SCAN than in the RPA with G₀W₀'s edge, and 0.42 higher in HSE06 (20 and 14% of G₀W₀'s gap). DD-PBE0's and HISS's differed from the RPA's by 2 and 4% of it (root mean squares). No energy or level of this defect in an amorphous film was compared with a measurement, so those and their trends with composition are unchecked. In crystals, the enthalpies of making ZnF₂ and GaF₃ from their metals' oxides and F₂, with O₂ given off, were compared with measured ones, at 298 K and with r²SCAN's harmonic modes. HSE06's were 2.5% off (0.05 eV for each F; a root mean square), within our bar of 0.2 eV, r²SCAN's and DD-PBE0's 3%, and HISS's 6%. In crystalline In₂O₃ and ZnO, r²SCAN's search found no form that traps further electrons. That agrees with measured films of In₂O₃ and (Mg,Zn)O, in which F is a shallow donor, though most of their F gives no carrier. HSE06's gap of amorphous InGaZnO₄ is 21% under measured ones, and DD-PBE0's and HISS's are 8 to 9% over."], "members": [{"member": "cell 1, site 114 (Ga3)", "note": "Its own metals are Ga2. A form of it settled lower while its hops were searched.", "r²SCAN": -0.57, "HSE06": -0.34, "DD-PBE0": 0.11, "HISS": -0.04, "HSE06, relaxed": -0.32}, {"member": "cell 1, site 81 (InGa3)", "note": "Its own metals are InGa.", "r²SCAN": -0.83, "HSE06": -0.62, "DD-PBE0": -0.16, "HISS": -0.33, "HSE06, relaxed": -0.59}, {"member": "cell 2, site 125 (Ga3)", "r²SCAN": -0.21, "HSE06": 0.06, "DD-PBE0": 0.54, "HISS": 0.47, "HSE06, relaxed": 0.08}, {"member": "cell 2, site 98 (Ga3)", "note": "Its own metals are Ga2.", "r²SCAN": -0.74, "HSE06": -0.49, "DD-PBE0": 0.0, "HISS": -0.06, "HSE06, relaxed": -0.49}, {"member": "cell 3, site 161 (Ga3)", "note": "Its own metals are Ga2. ", "r²SCAN": -0.53, "HSE06": -0.26, "DD-PBE0": 0.23, "HISS": 0.16, "HSE06, relaxed": -0.22}, {"member": "cell 3, site 95 (Ga3)", "note": "Its own metals are Ga2. A form of it settled lower while its hops were searched.", "r²SCAN": -0.2, "HSE06": 0.03, "DD-PBE0": 0.52, "HISS": 0.44, "HSE06, relaxed": 0.07}, {"member": "cell 4, site 140 (Ga4)", "note": "Its own metals are Ga2. A form of it settled lower while its hops were searched.", "HSE06": -1.06, "HISS": -0.91}, {"member": "cell 4, site 73 (Ga3)", "note": "Its own metals are Ga2. A form of it settled lower while its hops were searched.", "r²SCAN": -0.16, "HSE06": 0.06, "DD-PBE0": 0.53, "HISS": 0.39, "HSE06, relaxed": 0.1}, {"member": "cell 5, site 119 (InGa2)", "r²SCAN": 0.04, "HSE06": 0.34, "DD-PBE0": 0.84, "HISS": 0.8, "HSE06, relaxed": 0.39}, {"member": "cell 5, site 147 (Ga3)", "r²SCAN": 0.44, "DD-PBE0": 1.21, "HISS": 1.16, "HSE06, relaxed": 0.77}, {"member": "cell 6, site 101 (InGa2)", "note": "Its own metals are Ga2.", "r²SCAN": -0.52, "HSE06": -0.28, "DD-PBE0": 0.2, "HISS": 0.08, "HSE06, relaxed": -0.25}, {"member": "cell 6, site 141 (InGa2)", "note": "Its own metals are InGa. A form of it settled lower while its hops were searched.", "r²SCAN": -1.06, "HSE06": -0.82, "DD-PBE0": -0.39, "HISS": -0.55}, {"member": "cell 7, site 85 (InGa2)", "note": "Its own metals are Ga2.", "r²SCAN": -0.24, "HSE06": -0.06, "DD-PBE0": 0.39, "HISS": 0.22, "HSE06, relaxed": -0.03}, {"member": "cell 7, site 94 (Ga3)", "note": "Its own metals are Ga2.", "r²SCAN": -0.76, "HSE06": -0.53, "DD-PBE0": -0.07, "HISS": -0.23, "HSE06, relaxed": -0.49}, {"member": "cell 8, site 93 (InGa2)", "r²SCAN": -0.12, "HSE06": 0.16, "DD-PBE0": 0.66, "HISS": 0.61, "HSE06, relaxed": 0.19}, {"member": "cell 8, site 99 (InGa2)", "r²SCAN": -0.54, "HSE06": -0.26, "DD-PBE0": 0.23, "HISS": 0.13, "HSE06, relaxed": -0.22}]}, {"quantity": "the formation energy at charge −1, in eV", "methods_and_checks": ["Plane-wave PAW DFT in our DFT code, in periodic amorphous cells of about 72 metal atoms that a learned potential quenched and r²SCAN relaxed. r²SCAN found the structures, and the hybrids are single points there. DD-PBE0 has 1/ε∞ of exact exchange, and HISS is a double range-separated hybrid. Each site is an O that was chosen at random, apart from its cell's others. \"HSE06, relaxed\" is no single point, but has each structure converged again in HSE06. At each charge DFT relaxed starting structures about the site. Where a first round of those gave a form of the wanted sort, with an even number of electrons, a learned potential proposed more. The lowest form of that sort was taken, which needn't be the lowest in the cell. Where hops were searched, it then settled, step by step, into any lower minimum that it reaches with its charge kept, either over less than 0.2 eV or, if that minimum is no hop away, by a way no higher than its lowest hop. The film wasn't annealed about it. At +1 it's the ion F⁻ at the chosen O's site, or within 2.5 Å of it. At −1, r²SCAN searched for a form that traps two further electrons on metals, of which one lies within 4.2 Å of that site or of the ion. Where there is none, or the level (+1/−1) lies over the conduction edge, it's a shallow donor as far as this search shows, and any such trap is at most metastable. Its starts had the ion at or beside its site, so that form and level are for an ion that has had no time to diffuse away. Parting into a neutral vacancy and a distant ion is often lower, and is estimated apart, where both were calculated. That adds the vacancy's formation energy to that of the added ion that is its cell's lowest in r²SCAN, with no interaction or barrier. Charge 0 wasn't searched, since all three traps of one electron that we tested gave it to the band in a larger cell. A formation energy has the Fermi level at the same method's conduction edge, counts F from ½F₂ and O from ½O₂ at rest, and has Kumagai and Oba's correction for a charge's images. A level (q/q′) is the Fermi level at which those charges' lowest forms tie. Unless they say otherwise, levels are counted from the same method's conduction edge in the perfect cell, with its atoms at rest, so a positive one is in the band. The valence edge is that cell's highest filled level, and a level under it means that the holes would rather be in the band. Two charges' forms may lie at different places, and what is calculated from both then includes the energy of that move. A site that has no such form, as one that traps nothing, has no value. At 30 sites of ten such defects in three compositions, r²SCAN's search was repeated with up to twice the starts and other random shakes. Of their 55 forms, 51 kept their energy within 0.05 eV. The other four differed by 0.3 to 0.5 eV (20 to 35% of r²SCAN's mean gap), two each way, so a search can miss a lower form. The two that fell were among the five traps beside F or Cl, so the level (+1/−1) may well be too high, there by 0.15 eV. In cells four times as large, relaxed again in r²SCAN at the lower cutoff and with no new search, 55 formation energies moved by 0.13 eV, and 39 levels by 0.12 (root mean squares; both about 9% of that gap). Those of charged added O, of two holes and of two trapped electrons moved by up to 0.5. At the same structures, 16 r²SCAN levels differed in VASP by 0.04 eV, and 47 formation energies by 0.08 (root mean squares; 3 and 6% of that gap). From each method's conduction edge, 27 two-electron levels of added O, and of N, F or Cl in an O's place, lay on average 0.60 eV higher in r²SCAN than in the RPA with G₀W₀'s edge, and 0.42 higher in HSE06 (20 and 14% of G₀W₀'s gap). DD-PBE0's and HISS's differed from the RPA's by 2 and 4% of it (root mean squares). No energy or level of this defect in an amorphous film was compared with a measurement, so those and their trends with composition are unchecked. In crystals, the enthalpies of making ZnF₂ and GaF₃ from their metals' oxides and F₂, with O₂ given off, were compared with measured ones, at 298 K and with r²SCAN's harmonic modes. HSE06's were 2.5% off (0.05 eV for each F; a root mean square), within our bar of 0.2 eV, r²SCAN's and DD-PBE0's 3%, and HISS's 6%. In crystalline In₂O₃ and ZnO, r²SCAN's search found no form that traps further electrons. That agrees with measured films of In₂O₃ and (Mg,Zn)O, in which F is a shallow donor, though most of their F gives no carrier. HSE06's gap of amorphous InGaZnO₄ is 21% under measured ones, and DD-PBE0's and HISS's are 8 to 9% over."], "members": [{"member": "cell 1, site 114 (Ga3)", "note": "Its own metals are Ga2. One of its forms is shallow in r²SCAN.", "DD-PBE0": 0.94, "HSE06, relaxed": 1.08}, {"member": "cell 1, site 81 (InGa3)", "note": "Its own metals are Ga. One of its forms is shallow in r²SCAN.", "r²SCAN": 0.9, "HSE06": 0.7, "DD-PBE0": 0.25, "HISS": 0.54, "HSE06, relaxed": 0.66}, {"member": "cell 2, site 125 (Ga3)", "r²SCAN": 0.4, "HSE06": 0.24, "DD-PBE0": -0.2, "HISS": 0.11, "HSE06, relaxed": 0.21}, {"member": "cell 2, site 98 (Ga3)", "note": "Its own metals are Ga2. One of its forms is shallow in r²SCAN.", "HSE06": 1.0, "DD-PBE0": 0.48, "HISS": 0.62, "HSE06, relaxed": 0.97}, {"member": "cell 3, site 161 (Ga3)", "note": "Its own metals are InGa. ", "r²SCAN": 0.55, "HSE06": 0.46, "DD-PBE0": 0.04, "HISS": 0.4, "HSE06, relaxed": 0.43}, {"member": "cell 3, site 95 (Ga3)", "note": "Its own metals are Ga2.", "r²SCAN": 1.29, "HSE06": 1.13, "DD-PBE0": 0.7, "HISS": 1.04, "HSE06, relaxed": 1.1}, {"member": "cell 4, site 140 (Ga4)", "note": "Its own metals are Ga2. One of its forms is shallow in r²SCAN.", "HSE06": 0.69, "DD-PBE0": 0.28, "HISS": 0.62, "HSE06, relaxed": 0.63}, {"member": "cell 4, site 73 (Ga3)", "note": "Its own metals are InGa.", "r²SCAN": 0.9, "HSE06": 0.8, "DD-PBE0": 0.39, "HISS": 0.74, "HSE06, relaxed": 0.75}, {"member": "cell 5, site 119 (InGa2)", "note": "Its own metals are Ga2.", "r²SCAN": 1.09, "HSE06": 0.91, "DD-PBE0": 0.43, "HISS": 0.65, "HSE06, relaxed": 0.82}, {"member": "cell 5, site 147 (Ga3)", "r²SCAN": 0.93, "HSE06": 0.75, "DD-PBE0": 0.26, "HISS": 0.44}, {"member": "cell 6, site 101 (InGa2)", "note": "Its own metals are InGa.", "r²SCAN": 0.62, "HSE06": 0.45, "DD-PBE0": 0.0, "HISS": 0.28, "HSE06, relaxed": 0.43}, {"member": "cell 6, site 141 (InGa2)", "note": "Its own metals are InGa. One of its forms is shallow in r²SCAN.", "HSE06": 0.33, "DD-PBE0": -0.19, "HISS": 0.0, "HSE06, relaxed": 0.29}, {"member": "cell 7, site 85 (InGa2)", "note": "Its own metals are Ga.", "r²SCAN": -0.06, "HSE06": -0.33, "DD-PBE0": -0.84, "HISS": -0.71, "HSE06, relaxed": -0.36}, {"member": "cell 7, site 94 (Ga3)", "note": "One of its forms is shallow in r²SCAN.", "DD-PBE0": 0.3, "HISS": 0.75}, {"member": "cell 8, site 93 (InGa2)", "note": "Its own metals are Ga2.", "r²SCAN": 1.2, "DD-PBE0": 0.54, "HSE06, relaxed": 0.97}, {"member": "cell 8, site 99 (InGa2)", "r²SCAN": 0.84, "DD-PBE0": 0.19, "HISS": 0.44, "HSE06, relaxed": 0.66}]}, {"quantity": "the Fermi level at which the ion at charge +1 would take two electrons and part into a neutral vacancy and a distant ion, from the conduction edge, in eV", "methods_and_checks": ["Plane-wave PAW DFT in our DFT code, in periodic amorphous cells of about 72 metal atoms that a learned potential quenched and r²SCAN relaxed. r²SCAN found the structures, and the hybrids are single points there. DD-PBE0 has 1/ε∞ of exact exchange, and HISS is a double range-separated hybrid. Each site is an O that was chosen at random, apart from its cell's others. \"HSE06, relaxed\" is no single point, but has each structure converged again in HSE06. At each charge DFT relaxed starting structures about the site. Where a first round of those gave a form of the wanted sort, with an even number of electrons, a learned potential proposed more. The lowest form of that sort was taken, which needn't be the lowest in the cell. Where hops were searched, it then settled, step by step, into any lower minimum that it reaches with its charge kept, either over less than 0.2 eV or, if that minimum is no hop away, by a way no higher than its lowest hop. The film wasn't annealed about it. At +1 it's the ion F⁻ at the chosen O's site, or within 2.5 Å of it. At −1, r²SCAN searched for a form that traps two further electrons on metals, of which one lies within 4.2 Å of that site or of the ion. Where there is none, or the level (+1/−1) lies over the conduction edge, it's a shallow donor as far as this search shows, and any such trap is at most metastable. Its starts had the ion at or beside its site, so that form and level are for an ion that has had no time to diffuse away. Parting into a neutral vacancy and a distant ion is often lower, and is estimated apart, where both were calculated. That adds the vacancy's formation energy to that of the added ion that is its cell's lowest in r²SCAN, with no interaction or barrier. Charge 0 wasn't searched, since all three traps of one electron that we tested gave it to the band in a larger cell. A formation energy has the Fermi level at the same method's conduction edge, counts F from ½F₂ and O from ½O₂ at rest, and has Kumagai and Oba's correction for a charge's images. A level (q/q′) is the Fermi level at which those charges' lowest forms tie. Unless they say otherwise, levels are counted from the same method's conduction edge in the perfect cell, with its atoms at rest, so a positive one is in the band. The valence edge is that cell's highest filled level, and a level under it means that the holes would rather be in the band. Two charges' forms may lie at different places, and what is calculated from both then includes the energy of that move. A site that has no such form, as one that traps nothing, has no value. At 30 sites of ten such defects in three compositions, r²SCAN's search was repeated with up to twice the starts and other random shakes. Of their 55 forms, 51 kept their energy within 0.05 eV. The other four differed by 0.3 to 0.5 eV (20 to 35% of r²SCAN's mean gap), two each way, so a search can miss a lower form. The two that fell were among the five traps beside F or Cl, so the level (+1/−1) may well be too high, there by 0.15 eV. In cells four times as large, relaxed again in r²SCAN at the lower cutoff and with no new search, 55 formation energies moved by 0.13 eV, and 39 levels by 0.12 (root mean squares; both about 9% of that gap). Those of charged added O, of two holes and of two trapped electrons moved by up to 0.5. At the same structures, 16 r²SCAN levels differed in VASP by 0.04 eV, and 47 formation energies by 0.08 (root mean squares; 3 and 6% of that gap). From each method's conduction edge, 27 two-electron levels of added O, and of N, F or Cl in an O's place, lay on average 0.60 eV higher in r²SCAN than in the RPA with G₀W₀'s edge, and 0.42 higher in HSE06 (20 and 14% of G₀W₀'s gap). DD-PBE0's and HISS's differed from the RPA's by 2 and 4% of it (root mean squares). No energy or level of this defect in an amorphous film was compared with a measurement, so those and their trends with composition are unchecked. In crystals, the enthalpies of making ZnF₂ and GaF₃ from their metals' oxides and F₂, with O₂ given off, were compared with measured ones, at 298 K and with r²SCAN's harmonic modes. HSE06's were 2.5% off (0.05 eV for each F; a root mean square), within our bar of 0.2 eV, r²SCAN's and DD-PBE0's 3%, and HISS's 6%. In crystalline In₂O₃ and ZnO, r²SCAN's search found no form that traps further electrons. That agrees with measured films of In₂O₃ and (Mg,Zn)O, in which F is a shallow donor, though most of their F gives no carrier. HSE06's gap of amorphous InGaZnO₄ is 21% under measured ones, and DD-PBE0's and HISS's are 8 to 9% over."], "members": [{"member": "cell 1, site 114 (Ga3)", "note": "A form of it settled lower while its hops were searched.", "r²SCAN": 0.63, "HSE06": 0.47, "DD-PBE0": 0.01, "HISS": 0.22, "HSE06, relaxed": 0.44}, {"member": "cell 1, site 81 (InGa3)", "r²SCAN": 0.76, "HSE06": 0.57, "DD-PBE0": 0.09, "HISS": 0.25, "HSE06, relaxed": 0.54}, {"member": "cell 2, site 125 (Ga3)", "r²SCAN": 0.11, "HSE06": -0.07, "DD-PBE0": -0.54, "HISS": -0.38, "HSE06, relaxed": -0.1}, {"member": "cell 2, site 98 (Ga3)", "r²SCAN": 0.44, "HSE06": 0.28, "DD-PBE0": -0.18, "HISS": 0.0, "HSE06, relaxed": 0.26}, {"member": "cell 3, site 95 (Ga3)", "note": "A form of it settled lower while its hops were searched.", "r²SCAN": 0.55, "HSE06": 0.35, "DD-PBE0": -0.11, "HISS": 0.09, "HSE06, relaxed": 0.32}, {"member": "cell 4, site 140 (Ga4)", "note": "A form of it settled lower while its hops were searched.", "r²SCAN": 0.76, "HSE06": 0.61, "DD-PBE0": 0.18, "HISS": 0.47, "HSE06, relaxed": 0.57}, {"member": "cell 4, site 73 (Ga3)", "note": "A form of it settled lower while its hops were searched.", "r²SCAN": 0.39, "HSE06": 0.23, "DD-PBE0": -0.2, "HISS": 0.06, "HSE06, relaxed": 0.21}, {"member": "cell 5, site 119 (InGa2)", "r²SCAN": 0.54, "HSE06": 0.31, "DD-PBE0": -0.17, "HISS": 0.0}, {"member": "cell 5, site 147 (Ga3)", "r²SCAN": 0.48, "HSE06": 0.26, "DD-PBE0": -0.22, "HISS": -0.07}, {"member": "cell 6, site 101 (InGa2)", "r²SCAN": 0.46, "HSE06": 0.25, "DD-PBE0": -0.23, "HISS": -0.08, "HSE06, relaxed": 0.23}, {"member": "cell 6, site 141 (InGa2)", "note": "A form of it settled lower while its hops were searched.", "HSE06": 0.59, "DD-PBE0": 0.14, "HISS": 0.37, "HSE06, relaxed": 0.55}, {"member": "cell 7, site 85 (InGa2)", "r²SCAN": 0.57, "HSE06": 0.36, "DD-PBE0": -0.12, "HISS": 0.07, "HSE06, relaxed": 0.33}, {"member": "cell 7, site 94 (Ga3)", "DD-PBE0": 0.31, "HISS": 0.52, "HSE06, relaxed": 0.74}, {"member": "cell 8, site 93 (InGa2)", "r²SCAN": 0.37, "HSE06": 0.19, "DD-PBE0": -0.26, "HISS": -0.05, "HSE06, relaxed": 0.16}, {"member": "cell 8, site 99 (InGa2)", "r²SCAN": 0.61, "HSE06": 0.41, "DD-PBE0": -0.05, "HISS": 0.15, "HSE06, relaxed": 0.38}]}, {"quantity": "the energy of filling the same site's vacancy from ½F₂, from charge 0 to +1, with electrons at the conduction edge, in eV", "methods_and_checks": ["Plane-wave PAW DFT in our DFT code, in periodic amorphous cells of about 72 metal atoms that a learned potential quenched and r²SCAN relaxed. r²SCAN found the structures, and the hybrids are single points there. DD-PBE0 has 1/ε∞ of exact exchange, and HISS is a double range-separated hybrid. Each site is an O that was chosen at random, apart from its cell's others. \"HSE06, relaxed\" is no single point, but has each structure converged again in HSE06. At each charge DFT relaxed starting structures about the site. Where a first round of those gave a form of the wanted sort, with an even number of electrons, a learned potential proposed more. The lowest form of that sort was taken, which needn't be the lowest in the cell. Where hops were searched, it then settled, step by step, into any lower minimum that it reaches with its charge kept, either over less than 0.2 eV or, if that minimum is no hop away, by a way no higher than its lowest hop. The film wasn't annealed about it. At +1 it's the ion F⁻ at the chosen O's site, or within 2.5 Å of it. At −1, r²SCAN searched for a form that traps two further electrons on metals, of which one lies within 4.2 Å of that site or of the ion. Where there is none, or the level (+1/−1) lies over the conduction edge, it's a shallow donor as far as this search shows, and any such trap is at most metastable. Its starts had the ion at or beside its site, so that form and level are for an ion that has had no time to diffuse away. Parting into a neutral vacancy and a distant ion is often lower, and is estimated apart, where both were calculated. That adds the vacancy's formation energy to that of the added ion that is its cell's lowest in r²SCAN, with no interaction or barrier. Charge 0 wasn't searched, since all three traps of one electron that we tested gave it to the band in a larger cell. A formation energy has the Fermi level at the same method's conduction edge, counts F from ½F₂ and O from ½O₂ at rest, and has Kumagai and Oba's correction for a charge's images. A level (q/q′) is the Fermi level at which those charges' lowest forms tie. Unless they say otherwise, levels are counted from the same method's conduction edge in the perfect cell, with its atoms at rest, so a positive one is in the band. The valence edge is that cell's highest filled level, and a level under it means that the holes would rather be in the band. Two charges' forms may lie at different places, and what is calculated from both then includes the energy of that move. A site that has no such form, as one that traps nothing, has no value. At 30 sites of ten such defects in three compositions, r²SCAN's search was repeated with up to twice the starts and other random shakes. Of their 55 forms, 51 kept their energy within 0.05 eV. The other four differed by 0.3 to 0.5 eV (20 to 35% of r²SCAN's mean gap), two each way, so a search can miss a lower form. The two that fell were among the five traps beside F or Cl, so the level (+1/−1) may well be too high, there by 0.15 eV. In cells four times as large, relaxed again in r²SCAN at the lower cutoff and with no new search, 55 formation energies moved by 0.13 eV, and 39 levels by 0.12 (root mean squares; both about 9% of that gap). Those of charged added O, of two holes and of two trapped electrons moved by up to 0.5. At the same structures, 16 r²SCAN levels differed in VASP by 0.04 eV, and 47 formation energies by 0.08 (root mean squares; 3 and 6% of that gap). From each method's conduction edge, 27 two-electron levels of added O, and of N, F or Cl in an O's place, lay on average 0.60 eV higher in r²SCAN than in the RPA with G₀W₀'s edge, and 0.42 higher in HSE06 (20 and 14% of G₀W₀'s gap). DD-PBE0's and HISS's differed from the RPA's by 2 and 4% of it (root mean squares). No energy or level of this defect in an amorphous film was compared with a measurement, so those and their trends with composition are unchecked. In crystals, the enthalpies of making ZnF₂ and GaF₃ from their metals' oxides and F₂, with O₂ given off, were compared with measured ones, at 298 K and with r²SCAN's harmonic modes. HSE06's were 2.5% off (0.05 eV for each F; a root mean square), within our bar of 0.2 eV, r²SCAN's and DD-PBE0's 3%, and HISS's 6%. In crystalline In₂O₃ and ZnO, r²SCAN's search found no form that traps further electrons. That agrees with measured films of In₂O₃ and (Mg,Zn)O, in which F is a shallow donor, though most of their F gives no carrier. HSE06's gap of amorphous InGaZnO₄ is 21% under measured ones, and DD-PBE0's and HISS's are 8 to 9% over."], "members": [{"member": "cell 1, site 114 (Ga3)", "r²SCAN": -4.57, "HSE06": -4.19, "DD-PBE0": -3.85, "HISS": -4.34, "HSE06, relaxed": -4.16}, {"member": "cell 1, site 81 (InGa3)", "r²SCAN": -4.83, "HSE06": -4.39, "DD-PBE0": -4.0, "HISS": -4.41, "HSE06, relaxed": -4.35}, {"member": "cell 2, site 125 (Ga3)", "r²SCAN": -4.01, "HSE06": -3.61, "DD-PBE0": -3.22, "HISS": -3.59, "HSE06, relaxed": -3.58}, {"member": "cell 2, site 98 (Ga3)", "r²SCAN": -4.67, "HSE06": -4.31, "DD-PBE0": -3.95, "HISS": -4.36, "HSE06, relaxed": -4.3}, {"member": "cell 4, site 140 (Ga4)", "r²SCAN": -5.21, "HSE06": -4.85, "DD-PBE0": -4.53, "HISS": -5.08, "HSE06, relaxed": -4.8}, {"member": "cell 4, site 73 (Ga3)", "r²SCAN": -4.47, "HSE06": -4.1, "DD-PBE0": -3.76, "HISS": -4.26, "HSE06, relaxed": -4.07}, {"member": "cell 5, site 119 (InGa2)", "r²SCAN": -4.24, "HSE06": -3.77, "DD-PBE0": -3.39, "HISS": -3.79, "HSE06, relaxed": -3.72}, {"member": "cell 5, site 147 (Ga3)", "r²SCAN": -4.12, "HSE06": -3.67, "DD-PBE0": -3.28, "HISS": -3.64, "HSE06, relaxed": -3.62}, {"member": "cell 6, site 101 (InGa2)", "r²SCAN": -4.34, "HSE06": -3.9, "DD-PBE0": -3.49, "HISS": -3.84, "HSE06, relaxed": -3.86}, {"member": "cell 6, site 141 (InGa2)", "r²SCAN": -4.99, "HSE06": -4.56, "DD-PBE0": -4.23, "HISS": -4.75, "HSE06, relaxed": -4.52}, {"member": "cell 7, site 85 (InGa2)", "r²SCAN": -4.42, "HSE06": -3.99, "DD-PBE0": -3.58, "HISS": -3.98, "HSE06, relaxed": -3.96}, {"member": "cell 7, site 94 (Ga3)", "r²SCAN": -5.26, "HSE06": -4.82, "DD-PBE0": -4.44, "HISS": -4.89, "HSE06, relaxed": -4.78}, {"member": "cell 8, site 93 (InGa2)", "r²SCAN": -4.29, "HSE06": -3.91, "DD-PBE0": -3.55, "HISS": -4.01, "HSE06, relaxed": -3.89}, {"member": "cell 8, site 99 (InGa2)", "r²SCAN": -4.76, "HSE06": -4.35, "DD-PBE0": -3.98, "HISS": -4.42, "HSE06, relaxed": -4.31}], "agreement": {"margin": 0.05, "all methods": {"on_each_member's_sign": {"agree": 14, "disagree": 0}, "on_each_pair's_order": {"agree": 80, "disagree": 0, "too_close_to_tell": 11}}, "HSE06 against r²SCAN": {"on_each_member's_sign": {"agree": 14, "disagree": 0}, "on_each_pair's_order": {"agree": 85, "disagree": 0, "too_close_to_tell": 6}, "mean_difference": 0.411, "mean_absolute_difference_as_percent_of_the_mean_size": 9.0, "mean_absolute_difference_in_changes_between_members_as_percent_of_their_mean_size": 9.3}, "DD-PBE0 against r²SCAN": {"on_each_member's_sign": {"agree": 14, "disagree": 0}, "on_each_pair's_order": {"agree": 83, "disagree": 0, "too_close_to_tell": 8}, "mean_difference": 0.781, "mean_absolute_difference_as_percent_of_the_mean_size": 17.0, "mean_absolute_difference_in_changes_between_members_as_percent_of_their_mean_size": 15.1}, "HISS against r²SCAN": {"on_each_member's_sign": {"agree": 14, "disagree": 0}, "on_each_pair's_order": {"agree": 81, "disagree": 0, "too_close_to_tell": 10}, "mean_difference": 0.344, "mean_absolute_difference_as_percent_of_the_mean_size": 7.5, "mean_absolute_difference_in_changes_between_members_as_percent_of_their_mean_size": 29.3}, "HSE06, relaxed against r²SCAN": {"on_each_member's_sign": {"agree": 14, "disagree": 0}, "on_each_pair's_order": {"agree": 83, "disagree": 0, "too_close_to_tell": 8}, "mean_difference": 0.447, "mean_absolute_difference_as_percent_of_the_mean_size": 9.8, "mean_absolute_difference_in_changes_between_members_as_percent_of_their_mean_size": 11.4}}}, {"quantity": "the energy of filling the same site's vacancy from ½F₂, from charge +2 to +1, with electrons at the conduction edge, in eV", "methods_and_checks": ["Plane-wave PAW DFT in our DFT code, in periodic amorphous cells of about 72 metal atoms that a learned potential quenched and r²SCAN relaxed. r²SCAN found the structures, and the hybrids are single points there. DD-PBE0 has 1/ε∞ of exact exchange, and HISS is a double range-separated hybrid. Each site is an O that was chosen at random, apart from its cell's others. \"HSE06, relaxed\" is no single point, but has each structure converged again in HSE06. At each charge DFT relaxed starting structures about the site. Where a first round of those gave a form of the wanted sort, with an even number of electrons, a learned potential proposed more. The lowest form of that sort was taken, which needn't be the lowest in the cell. Where hops were searched, it then settled, step by step, into any lower minimum that it reaches with its charge kept, either over less than 0.2 eV or, if that minimum is no hop away, by a way no higher than its lowest hop. The film wasn't annealed about it. At +1 it's the ion F⁻ at the chosen O's site, or within 2.5 Å of it. At −1, r²SCAN searched for a form that traps two further electrons on metals, of which one lies within 4.2 Å of that site or of the ion. Where there is none, or the level (+1/−1) lies over the conduction edge, it's a shallow donor as far as this search shows, and any such trap is at most metastable. Its starts had the ion at or beside its site, so that form and level are for an ion that has had no time to diffuse away. Parting into a neutral vacancy and a distant ion is often lower, and is estimated apart, where both were calculated. That adds the vacancy's formation energy to that of the added ion that is its cell's lowest in r²SCAN, with no interaction or barrier. Charge 0 wasn't searched, since all three traps of one electron that we tested gave it to the band in a larger cell. A formation energy has the Fermi level at the same method's conduction edge, counts F from ½F₂ and O from ½O₂ at rest, and has Kumagai and Oba's correction for a charge's images. A level (q/q′) is the Fermi level at which those charges' lowest forms tie. Unless they say otherwise, levels are counted from the same method's conduction edge in the perfect cell, with its atoms at rest, so a positive one is in the band. The valence edge is that cell's highest filled level, and a level under it means that the holes would rather be in the band. Two charges' forms may lie at different places, and what is calculated from both then includes the energy of that move. A site that has no such form, as one that traps nothing, has no value. At 30 sites of ten such defects in three compositions, r²SCAN's search was repeated with up to twice the starts and other random shakes. Of their 55 forms, 51 kept their energy within 0.05 eV. The other four differed by 0.3 to 0.5 eV (20 to 35% of r²SCAN's mean gap), two each way, so a search can miss a lower form. The two that fell were among the five traps beside F or Cl, so the level (+1/−1) may well be too high, there by 0.15 eV. In cells four times as large, relaxed again in r²SCAN at the lower cutoff and with no new search, 55 formation energies moved by 0.13 eV, and 39 levels by 0.12 (root mean squares; both about 9% of that gap). Those of charged added O, of two holes and of two trapped electrons moved by up to 0.5. At the same structures, 16 r²SCAN levels differed in VASP by 0.04 eV, and 47 formation energies by 0.08 (root mean squares; 3 and 6% of that gap). From each method's conduction edge, 27 two-electron levels of added O, and of N, F or Cl in an O's place, lay on average 0.60 eV higher in r²SCAN than in the RPA with G₀W₀'s edge, and 0.42 higher in HSE06 (20 and 14% of G₀W₀'s gap). DD-PBE0's and HISS's differed from the RPA's by 2 and 4% of it (root mean squares). No energy or level of this defect in an amorphous film was compared with a measurement, so those and their trends with composition are unchecked. In crystals, the enthalpies of making ZnF₂ and GaF₃ from their metals' oxides and F₂, with O₂ given off, were compared with measured ones, at 298 K and with r²SCAN's harmonic modes. HSE06's were 2.5% off (0.05 eV for each F; a root mean square), within our bar of 0.2 eV, r²SCAN's and DD-PBE0's 3%, and HISS's 6%. In crystalline In₂O₃ and ZnO, r²SCAN's search found no form that traps further electrons. That agrees with measured films of In₂O₃ and (Mg,Zn)O, in which F is a shallow donor, though most of their F gives no carrier. HSE06's gap of amorphous InGaZnO₄ is 21% under measured ones, and DD-PBE0's and HISS's are 8 to 9% over."], "members": [{"member": "cell 1, site 114 (Ga3)", "r²SCAN": -3.39, "HSE06": -3.45, "DD-PBE0": -4.04, "HISS": -4.21, "HSE06, relaxed": -3.46}, {"member": "cell 1, site 81 (InGa3)", "r²SCAN": -4.69, "HSE06": -4.71, "DD-PBE0": -5.33, "HISS": -5.54, "HSE06, relaxed": -4.71}, {"member": "cell 2, site 125 (Ga3)", "r²SCAN": -5.48, "HSE06": -5.55, "DD-PBE0": -6.18, "HISS": -6.41, "HSE06, relaxed": -5.58}, {"member": "cell 2, site 98 (Ga3)", "r²SCAN": -3.73, "HSE06": -3.79, "DD-PBE0": -4.38, "HISS": -4.54, "HSE06, relaxed": -3.82}, {"member": "cell 4, site 140 (Ga4)", "r²SCAN": -4.52, "HSE06": -4.56, "DD-PBE0": -5.16, "HISS": -5.29, "HSE06, relaxed": -4.58}, {"member": "cell 4, site 73 (Ga3)", "r²SCAN": -4.76, "HSE06": -4.83, "DD-PBE0": -5.45, "HISS": -5.7, "HSE06, relaxed": -4.85}, {"member": "cell 5, site 119 (InGa2)", "r²SCAN": -5.94, "HSE06": -5.95, "DD-PBE0": -6.5, "HISS": -6.62, "HSE06, relaxed": -5.98}, {"member": "cell 5, site 147 (Ga3)", "r²SCAN": -4.18, "HSE06": -4.21, "DD-PBE0": -4.82, "HISS": -4.99, "HSE06, relaxed": -4.27}, {"member": "cell 6, site 101 (InGa2)", "r²SCAN": -5.56, "HSE06": -5.66, "DD-PBE0": -6.26, "HISS": -6.44, "HSE06, relaxed": -5.69}, {"member": "cell 6, site 141 (InGa2)", "r²SCAN": -5.85, "HSE06": -6.06, "DD-PBE0": -6.71, "HISS": -6.94, "HSE06, relaxed": -6.08}, {"member": "cell 7, site 85 (InGa2)", "r²SCAN": -4.86, "HSE06": -4.88, "DD-PBE0": -5.45, "HISS": -5.63, "HSE06, relaxed": -4.92}, {"member": "cell 7, site 94 (Ga3)", "r²SCAN": -4.82, "HSE06": -4.82, "DD-PBE0": -5.36, "HISS": -5.4, "HSE06, relaxed": -4.84}, {"member": "cell 8, site 93 (InGa2)", "r²SCAN": -5.78, "HSE06": -5.79, "DD-PBE0": -6.39, "HISS": -6.61, "HSE06, relaxed": -5.83}], "agreement": {"margin": 0.05, "all methods": {"on_each_member's_sign": {"agree": 13, "disagree": 0}, "on_each_pair's_order": {"agree": 71, "disagree": 4, "too_close_to_tell": 3}}, "HSE06 against r²SCAN": {"on_each_member's_sign": {"agree": 13, "disagree": 0}, "on_each_pair's_order": {"agree": 74, "disagree": 1, "too_close_to_tell": 3}, "mean_difference": -0.0538, "mean_absolute_difference_as_percent_of_the_mean_size": 1.1, "mean_absolute_difference_in_changes_between_members_as_percent_of_their_mean_size": 6.0}, "DD-PBE0 against r²SCAN": {"on_each_member's_sign": {"agree": 13, "disagree": 0}, "on_each_pair's_order": {"agree": 73, "disagree": 2, "too_close_to_tell": 3}, "mean_difference": -0.652, "mean_absolute_difference_as_percent_of_the_mean_size": 13.3, "mean_absolute_difference_in_changes_between_members_as_percent_of_their_mean_size": 9.0}, "HISS against r²SCAN": {"on_each_member's_sign": {"agree": 13, "disagree": 0}, "on_each_pair's_order": {"agree": 71, "disagree": 4, "too_close_to_tell": 3}, "mean_difference": -0.828, "mean_absolute_difference_as_percent_of_the_mean_size": 16.9, "mean_absolute_difference_in_changes_between_members_as_percent_of_their_mean_size": 14.6}, "HSE06, relaxed against r²SCAN": {"on_each_member's_sign": {"agree": 13, "disagree": 0}, "on_each_pair's_order": {"agree": 75, "disagree": 1, "too_close_to_tell": 2}, "mean_difference": -0.0808, "mean_absolute_difference_as_percent_of_the_mean_size": 1.7, "mean_absolute_difference_in_changes_between_members_as_percent_of_their_mean_size": 6.1}}}, {"quantity": "the barrier of the lowest hop found at charge +1 (F moves to another place), in eV", "methods_and_checks": ["Plane-wave PAW DFT in our DFT code, in periodic amorphous cells of about 72 metal atoms that a learned potential quenched and r²SCAN relaxed. r²SCAN found the structures, and the hybrids are single points there. DD-PBE0 has 1/ε∞ of exact exchange, and HISS is a double range-separated hybrid. Each site is an O that was chosen at random, apart from its cell's others. \"HSE06, relaxed\" is no single point, but has each structure converged again in HSE06. At each charge DFT relaxed starting structures about the site. Where a first round of those gave a form of the wanted sort, with an even number of electrons, a learned potential proposed more. The lowest form of that sort was taken, which needn't be the lowest in the cell. Where hops were searched, it then settled, step by step, into any lower minimum that it reaches with its charge kept, either over less than 0.2 eV or, if that minimum is no hop away, by a way no higher than its lowest hop. The film wasn't annealed about it. At +1 it's the ion F⁻ at the chosen O's site, or within 2.5 Å of it. At −1, r²SCAN searched for a form that traps two further electrons on metals, of which one lies within 4.2 Å of that site or of the ion. Where there is none, or the level (+1/−1) lies over the conduction edge, it's a shallow donor as far as this search shows, and any such trap is at most metastable. Its starts had the ion at or beside its site, so that form and level are for an ion that has had no time to diffuse away. Parting into a neutral vacancy and a distant ion is often lower, and is estimated apart, where both were calculated. That adds the vacancy's formation energy to that of the added ion that is its cell's lowest in r²SCAN, with no interaction or barrier. Charge 0 wasn't searched, since all three traps of one electron that we tested gave it to the band in a larger cell. A hop moves the defect by over 1.5 Å, or changes which anions are bonded to each other. It keeps its charge all the way, and in r²SCAN has a barrier back of at least 0.15 eV. Ways on which the charge leaves for a band weren't aimed at, and don't count. A move of under 2.5 Å counts only if the ion both loses a metal and gains one. Changing places with an O was hardly searched. A hop may only cross the void that it's in, and leaving that can take several times as much, so the lowest doesn't show how mobile it is. Its hops were aimed at places between the film's atoms. Most leave its own site vacant, though an O may move in. Those by way of a second vacancy, which may be far lower, weren't searched. A hop's barrier is r²SCAN's highest saddle over the start, with no zero-point energy or correction for images. Where it has several, those within 0.1 eV of that one were tested too, and some lower ones, as where its prefactor is large. Its rate adds the waiting time over any of them that lengthens the wait by a quarter or more in some method. An untested one may still be the slowest. A rate is along that one way, and counts no time in any minimum but the start. A hop's end may fall further. A single hop may be undone, so these aren't the activation energies of diffusion. A hop is a site's lowest of its sort in r²SCAN, even where the defect would sooner ionise. A site has no value where none of that sort was converged, and may have none where its search suggests a lower one, so those that have one needn't be typical. Nor has it one in a method in which the hop is shallow, with a filled level at its start or a counted saddle over the conduction edge or within 0.3 eV of it. Of a site's hops that end with the same sort of bonds among anions, only the lowest counts, and none does where a lower way was left unjoined. At 14 sites of seven such defects in two compositions, r²SCAN's search was repeated with about twice the starts and paths. Two, of F and Cl in an O's place, found lower starts and hadn't ended. Of the others' 14 lowest barriers, eight stayed within 0.05 eV, and six fell, by 3 to 23%, so a lower hop is often missed. Converged again in cells four times as large, in r²SCAN at the lower cutoff, 13 barriers moved by 0.06 eV (root mean square; 4% of their mean), and one of them by about 20%. Another, which moves 26 atoms, didn't converge there. At the same structures, 94 r²SCAN barriers, none of them O₂'s, differed in VASP by 0.05 eV (root mean square; 4% of their mean), and the oxide ion's by 9%. Against the RPA at the same structures, 131 barriers of F, Cl, N₂ and the oxide ion differed by 8% in r²SCAN, 4% in HSE06, 5% in DD-PBE0 and 14% in HISS (root mean squares, over their mean of 1.3 eV). These defects' prefactors weren't tested, and nor was the harmonic approximation. We know of no measured barrier or rate that is surely this defect's, so these values are unchecked."], "members": [{"member": "cell 1, site 114 (Ga3)", "note": "Its own metals are Ga2. It starts from a lower form than the first search's, into which it settled.", "r²SCAN": 1.95, "HSE06": 1.99, "DD-PBE0": 2.05, "HISS": 2.15, "HSE06, relaxed": 1.98}, {"member": "cell 1, site 81 (InGa3)", "note": "Its own metals are InGa.", "r²SCAN": 1.96, "HSE06": 1.98, "DD-PBE0": 1.99, "HISS": 1.99, "HSE06, relaxed": 1.97}, {"member": "cell 2, site 125 (Ga3)", "r²SCAN": 1.53, "HSE06": 1.58, "DD-PBE0": 1.65, "HISS": 1.8, "HSE06, relaxed": 1.58}, {"member": "cell 2, site 98 (Ga3)", "note": "Its own metals are Ga2.", "r²SCAN": 1.42, "HSE06": 1.49, "DD-PBE0": 1.53, "HISS": 1.64, "HSE06, relaxed": 1.51}, {"member": "cell 3, site 161 (Ga3)", "note": "Its own metals are Ga2.", "r²SCAN": 1.18, "HSE06": 1.19, "DD-PBE0": 1.21, "HISS": 1.31, "HSE06, relaxed": 1.19}, {"member": "cell 3, site 95 (Ga3)", "note": "Its own metals are Ga2. It starts from a lower form than the first search's, into which it settled.", "r²SCAN": 0.28, "HSE06": 0.27, "DD-PBE0": 0.25, "HISS": 0.22, "HSE06, relaxed": 0.28}, {"member": "cell 4, site 140 (Ga4)", "note": "Its own metals are Ga2.", "HSE06": 1.08, "DD-PBE0": 1.13, "HSE06, relaxed": 1.07}, {"member": "cell 4, site 73 (Ga3)", "note": "Its own metals are Ga2. It starts from a lower form than the first search's, into which it settled.", "r²SCAN": 0.63, "HSE06": 0.7, "DD-PBE0": 0.76, "HISS": 0.93, "HSE06, relaxed": 0.7}, {"member": "cell 5, site 119 (InGa2)", "r²SCAN": 1.93, "HSE06": 2.02, "DD-PBE0": 2.07, "HISS": 2.23, "HSE06, relaxed": 2.02}, {"member": "cell 5, site 147 (Ga3)", "r²SCAN": 0.66, "HSE06": 0.77, "DD-PBE0": 0.82, "HISS": 0.97, "HSE06, relaxed": 0.77}, {"member": "cell 6, site 101 (InGa2)", "note": "Its own metals are Ga2.", "r²SCAN": 2.48, "HSE06": 2.62, "DD-PBE0": 2.69, "HISS": 2.9, "HSE06, relaxed": 2.63}, {"member": "cell 6, site 141 (InGa2)", "note": "Its own metals are InGa. It starts from a lower form than the first search's, into which it settled.", "r²SCAN": 1.65, "HSE06": 1.75, "DD-PBE0": 1.8, "HISS": 1.9, "HSE06, relaxed": 1.74}, {"member": "cell 7, site 94 (Ga3)", "note": "Its own metals are Ga2.", "r²SCAN": 0.81, "DD-PBE0": 0.88, "HISS": 0.92}, {"member": "cell 8, site 99 (InGa2)", "note": "Its own metals are Ga2.", "HSE06": 1.23, "DD-PBE0": 1.23}]}]}